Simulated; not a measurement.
{"material": "amorphous SiO₂/largely crystalline HfO₂ with an oxide layer of 50% Mg and 50% Sc, at 10.9×10¹⁴ cations/cm²", "family": "thinner and thicker dipole layers between amorphous silica and largely crystalline hafnia", "design": {"dopant": "Sc", "codopant": "Mg", "share": 50, "cations": 12}, "added_cations_1e14_per_cm2": {"Mg": 5.44, "Sc": 5.44}, "method": "Learned potentials made this structure. NEP89 quenched the two films, and PET-MAD relaxed them, and then, with every mass set to 25 u, melted the middle of the stack at 5000 K, held it at 3200 K for 4.5 ps, cooled it to 1400 K in 9 ps and then to 100 K, and relaxed it. r²SCAN at 500 eV (PAW, Γ point, dipole correction) then relaxed it for up to 12 steps, towards 0.12 eV/Å. Atoms tagged 0 stayed where the potentials put them, and those tagged 2 moved as one body. The undoped stacks' and crystalline oxides' values were calculated beforehand in the DFT code, with the same PAW files. A threshold shift is the vacuum step of a blank, which is the same stack with a layer of HfO₂, less this stack's. The blank's layer has as many cations as this one. What HSE06 adds to the blank is taken from a blank with eight. No cell was tested for whether bonds still join the silica to the hafnia.", "check_against_measurements": "At this dose the method failed its check. With La, Al and Y, mean shifts from the blank were 0.37 V off, where predicting no shift gives 0.29, though the three came out in the measured order. From the stack with no layer, which wasn't the check's zero, they were 0.20 V off. The measured values were interpolated or scaled from other doses, and the other elements and quantities are unchecked at this one. Measured with Mg alone, in other stacks: −0.2 V (Ritzenthaler et al., ICICDT 2015) and −0.5 V (Sato et al., VLSI Symposium 2008), both at unknown doses. Measured with Sc alone, in other stacks: −0.05 V for a whole film of its oxide, with fixed charge taken out (Adachi et al., ECS Transactions 11(4), 157, 2007).", "limits": "There is no silicon channel, gate metal or fixed charge, and the layer was put at the interface by hand. The potentials have no explicit long-range electrostatics. PET-MAD's energies favour large dipoles more than r²SCAN's do, so it probably exaggerates differences between layers. The slab's free faces can set its gap. The melt's height is fixed by an assumed volume for each oxide, which the added thickness mostly repeats.", "note": "This is one small glass. Its step scatters from glass to glass by 0.6 to 1.2 V, depending on the layer, so only the mean of many is a prediction. A state's shares are as the DFT code divides it among the atoms, and another division would give other shares.", "zero_of_the_shifts": "The blank only adds HfO₂ to HfO₂, which should shift nothing, yet its vacuum step lies 0.41 ± 0.05 V from that of the stack with no layer, for an unknown cause. So the zero of these shifts is unsure by about that much, and those from the blank were mostly more negative than the measured ones.", "threshold_shift_of_all_cells_V": {"mean": -0.558, "standard_error": 0.078, "cells": 127, "mean_from_the_stack_with_no_layer": -0.146}, "r2SCAN": {"vacuum_step_hafnia_less_silica_eV": 0.15, "slab_gap_eV": 3.792, "highest_filled_state_shares": {"Si": 0.0, "O": 0.95, "Hf": 0.04, "Mg": 0.0, "Sc": 0.0}, "lowest_empty_state_shares": {"Si": 0.07, "O": 0.43, "Hf": 0.03, "Mg": 0.03, "Sc": 0.44}, "threshold_shift_V": -2.226, "largest_force_left_eV_per_angstrom": 0.095, "dopants": {"Mg": {"effective_coordination_number": 4.26, "oxygen_bond_angstrom": 2.039, "share_of_its_oxygens_on_Si": 0.46, "share_of_its_oxygens_on_Hf": 0.54}, "Sc": {"effective_coordination_number": 4.9, "oxygen_bond_angstrom": 2.066, "share_of_its_oxygens_on_Si": 0.62, "share_of_its_oxygens_on_Hf": 0.5}}, "Si_O_Si_bridges": 38, "oxygens_on_one_Si": 20, "O_O_bonds": 0}, "structure_from_the_learned_potentials": {"cell_angstrom": [10.5, 10.5, 29.0], "elements": "Si Si Si O O Si O Si O O O O O Si O Si O Si O O O Si O O Si O O O O O Si Si Si O Si Si O Si O O O O Si O Si O O O O O Si Si O O O Si Si O O O Si O O Si O O O O O O O O Hf O O O Hf O O O O O O O O O O O Hf Hf O O O O Hf O Hf Hf Hf Hf Hf O O O O Hf O Hf O Hf Hf O O O O Hf O O Hf O Hf Hf Hf O O Hf Hf O Hf Hf O O O O Hf O O O O O O O O O O Mg Sc Sc Sc O Mg O O O O O O Mg O O O Sc O Mg O Sc Mg Mg Sc O O", "tags": "100000100111101010100010000011111100110000011010001111111110111101101000122212212212222111111221112121211212122211211122211221112212212111221221111111111111111111111111111", "positions_angstrom": [[3.887, 7.941, 11.452], [4.351, 6.326, 8.736], [2.448, 8.462, 7.888], [2.838, 4.144, 6.048], [7.627, 9.33, 5.19], [5.653, 1.527, 7.637], [5.192, 0.714, 8.964], [7.677, 0.293, 5.884], [6.146, 0.677, 6.318], [8.115, 4.403, 12.382], [9.952, 7.87, 10.393], [4.019, 6.666, 10.362], [4.097, 9.345, 10.661], [7.079, 5.138, 5.99], [4.855, 4.493, 16.445], [1.261, 4.443, 6.297], [2.444, 3.701, 10.04], [0.442, 7.311, 6.238], [2.51, 7.711, 12.266], [1.574, 8.473, 6.504], [0.241, 3.421, 5.496], [9.214, 2.897, 5.813], [6.464, 5.901, 13.832], [8.537, 1.519, 5.153], [8.112, 7.9, 5.82], [5.745, 7.101, 8.578], [7.882, 7.853, 7.441], [10.353, 6.924, 7.689], [10.295, 3.544, 10.229], [7.989, 1.67, 11.845], [0.371, 7.206, 9.255], [8.744, 0.402, 11.078], [8.47, 7.856, 10.999], [0.983, 5.87, 10.018], [7.291, 6.694, 8.43], [4.309, 4.074, 6.726], [0.282, 4.632, 12.895], [5.228, 9.38, 13.807], [3.362, 9.729, 8.236], [4.557, 2.524, 7.038], [8.149, 4.062, 5.428], [8.451, 0.153, 7.302], [8.473, 1.536, 8.17], [7.999, 9.416, 11.082], [3.887, 10.471, 9.539], [7.405, 5.312, 7.582], [1.491, 8.348, 9.169], [3.285, 7.091, 7.802], [7.002, 2.208, 8.24], [9.685, 7.836, 5.386], [0.1, 5.236, 14.449], [7.94, 5.748, 13.288], [7.769, 6.793, 9.978], [5.642, 0.287, 13.161], [10.209, 0.318, 11.723], [8.932, 1.334, 14.874], [3.336, 0.638, 15.475], [8.969, 1.01, 9.595], [4.29, 2.587, 11.759], [4.376, 4.826, 8.161], [2.891, 2.412, 10.959], [6.165, 8.8, 14.95], [0.843, 9.503, 14.299], [1.026, 4.288, 9.51], [0.984, 4.418, 7.917], [2.836, 1.074, 10.055], [4.657, 1.248, 16.192], [9.368, 2.627, 7.41], [10.453, 2.831, 18.24], [7.318, 6.586, 5.255], [1.026, 5.926, 5.66], [5.529, 4.662, 5.8], [1.112, 9.792, 19.812], [3.798, 6.356, 22.024], [6.285, 1.11, 23.783], [3.798, 9.855, 22.026], [6.638, 2.974, 19.673], [6.328, 6.356, 21.826], [1.081, 6.352, 21.847], [3.194, 5.07, 13.493], [6.284, 4.607, 23.781], [3.486, 1.102, 23.844], [3.72, 9.766, 14.573], [8.725, 8.104, 23.847], [1.04, 4.602, 23.804], [6.285, 8.112, 23.776], [9.055, 2.849, 22.032], [2.641, 2.919, 17.948], [6.331, 9.824, 19.547], [3.549, 7.81, 17.652], [5.271, 8.175, 20.278], [8.461, 7.195, 12.521], [9.868, 1.23, 16.242], [6.327, 9.863, 21.822], [2.337, 6.353, 23.427], [10.291, 9.918, 18.265], [1.154, 6.266, 19.609], [4.729, 5.442, 14.696], [10.172, 1.101, 22.327], [9.645, 3.15, 12.051], [7.578, 9.854, 23.411], [10.188, 6.21, 18.303], [1.082, 9.854, 21.846], [5.208, 2.765, 18.238], [10.468, 4.519, 20.245], [2.337, 2.851, 23.426], [5.131, 4.575, 20.131], [10.17, 4.6, 22.329], [3.931, 7.074, 15.563], [7.578, 6.354, 23.414], [2.337, 9.853, 23.427], [9.054, 9.852, 22.03], [10.446, 8.08, 20.223], [5.082, 1.004, 20.067], [6.33, 2.852, 21.824], [1.308, 2.869, 19.741], [4.684, 9.669, 18.139], [7.816, 2.832, 17.903], [7.578, 2.85, 23.413], [3.485, 8.103, 23.843], [4.916, 4.605, 22.307], [3.898, 4.602, 18.432], [6.398, 6.491, 19.716], [1.082, 2.847, 21.845], [3.8, 2.854, 22.028], [9.035, 1.224, 18.467], [3.903, 1.121, 18.335], [2.537, 6.066, 17.988], [4.915, 8.107, 22.305], [4.918, 1.105, 22.307], [2.335, 0.441, 16.759], [1.041, 8.104, 23.804], [8.724, 4.6, 23.845], [0.794, 6.716, 14.194], [10.171, 8.103, 22.329], [7.593, 4.819, 19.566], [10.364, 1.13, 20.197], [7.646, 1.153, 19.936], [1.042, 1.105, 23.804], [8.728, 1.1, 23.845], [2.494, 1.627, 14.513], [9.055, 6.353, 22.035], [3.484, 4.605, 23.842], [2.361, 0.938, 19.617], [1.742, 2.32, 12.118], [9.274, 4.485, 18.601], [0.967, 0.7, 13.168], [6.008, 2.812, 16.231], [0.513, 9.75, 16.369], [4.946, 8.171, 12.711], [1.793, 5.89, 12.337], [7.54, 2.171, 14.896], [9.002, 5.711, 14.534], [2.453, 4.552, 19.935], [9.345, 8.404, 16.235], [2.338, 8.284, 19.254], [7.544, 8.05, 19.101], [9.379, 7.977, 18.38], [5.056, 6.453, 18.228], [7.483, 10.419, 17.752], [5.202, 3.273, 14.244], [6.152, 2.116, 12.905], [0.608, 4.264, 15.558], [1.054, 2.708, 16.59], [8.601, 10.287, 14.498], [2.393, 7.98, 14.575], [9.771, 8.14, 14.274], [3.291, 3.107, 13.479], [7.626, 9.409, 16.061], [1.939, 8.372, 16.484], [9.992, 2.013, 13.791]]}, "structure_after_r2SCAN": {"cell_angstrom": [10.5, 10.5, 29.0], "elements": "Si Si Si O O Si O Si O O O O O Si O Si O Si O O O Si O O Si O O O O O Si Si Si O Si Si O Si O O O O Si O Si O O O O O Si Si O O O Si Si O O O Si O O Si O O O O O O O O Hf O O O Hf O O O O O O O O O O O Hf Hf O O O O Hf O Hf Hf Hf Hf Hf O O O O Hf O Hf O Hf Hf O O O O Hf O O Hf O Hf Hf Hf O O Hf Hf O Hf Hf O O O O Hf O O O O O O O O O O Mg Sc Sc Sc O Mg O O O O O O Mg O O O Sc O Mg O Sc Mg Mg Sc O O", "tags": "100000100111101010100010000011111100110000011010001111111110111101101000122212212212222111111221112121211212122211211122211221112212212111221221111111111111111111111111111", "positions_angstrom": [[3.83, 7.924, 11.4], [4.351, 6.326, 8.736], [2.448, 8.462, 7.888], [2.838, 4.144, 6.048], [7.627, 9.33, 5.19], [5.653, 1.527, 7.637], [5.185, 0.713, 8.964], [7.677, 0.293, 5.884], [6.146, 0.677, 6.318], [8.116, 4.316, 12.257], [9.916, 7.868, 10.362], [3.991, 6.653, 10.328], [4.003, 9.375, 10.67], [7.079, 5.138, 5.99], [4.764, 4.339, 16.272], [1.261, 4.443, 6.297], [2.411, 3.742, 10.029], [0.442, 7.311, 6.238], [2.45, 7.678, 12.187], [1.574, 8.473, 6.504], [0.241, 3.421, 5.496], [9.214, 2.897, 5.813], [6.466, 5.82, 13.733], [8.537, 1.519, 5.153], [8.112, 7.9, 5.82], [5.745, 7.101, 8.578], [7.882, 7.853, 7.441], [10.353, 6.924, 7.689], [10.232, 3.534, 10.115], [7.997, 1.553, 11.789], [0.361, 7.214, 9.253], [8.719, 0.283, 11.024], [8.441, 7.794, 10.978], [0.946, 5.872, 10.018], [7.291, 6.694, 8.43], [4.309, 4.074, 6.726], [0.268, 4.553, 12.78], [5.191, 9.269, 13.703], [3.362, 9.729, 8.236], [4.557, 2.524, 7.038], [8.149, 4.062, 5.428], [8.451, 0.153, 7.302], [8.473, 1.536, 8.17], [7.901, 9.331, 10.992], [3.856, 10.493, 9.53], [7.405, 5.312, 7.582], [1.492, 8.341, 9.168], [3.285, 7.091, 7.802], [7.002, 2.208, 8.24], [9.685, 7.836, 5.386], [0.092, 5.133, 14.347], [7.942, 5.62, 13.213], [7.777, 6.706, 9.964], [5.609, 0.165, 13.048], [10.178, 0.042, 11.625], [8.864, 1.121, 14.636], [3.281, 0.518, 15.263], [8.984, 0.979, 9.574], [4.171, 2.478, 11.676], [4.376, 4.826, 8.161], [2.782, 2.387, 10.878], [6.1, 8.662, 14.846], [0.832, 9.408, 14.157], [0.988, 4.298, 9.498], [0.984, 4.418, 7.917], [2.751, 1.093, 9.907], [4.589, 1.12, 15.993], [9.368, 2.627, 7.41], [10.343, 2.664, 17.994], [7.318, 6.586, 5.255], [1.026, 5.926, 5.66], [5.529, 4.662, 5.8], [1.018, 9.624, 19.6], [3.693, 6.188, 21.787], [6.18, 0.942, 23.546], [3.693, 9.688, 21.789], [6.544, 2.831, 19.457], [6.222, 6.188, 21.59], [0.975, 6.184, 21.61], [3.176, 5.014, 13.355], [6.179, 4.439, 23.544], [3.381, 0.934, 23.607], [3.67, 9.624, 14.417], [8.62, 7.936, 23.61], [0.935, 4.435, 23.567], [6.18, 7.944, 23.54], [8.949, 2.681, 21.795], [2.553, 2.771, 17.745], [6.223, 9.658, 19.328], [3.51, 7.67, 17.528], [5.159, 8.008, 20.02], [8.477, 7.106, 12.485], [9.719, 1.008, 16.043], [6.222, 9.695, 21.586], [2.232, 6.185, 23.19], [10.191, 9.762, 18.063], [1.06, 6.109, 19.387], [4.716, 5.347, 14.567], [10.067, 0.933, 22.09], [9.666, 3.072, 11.952], [7.473, 9.686, 23.174], [10.123, 6.055, 18.048], [0.976, 9.686, 21.609], [5.111, 2.611, 18.045], [10.357, 4.354, 19.996], [2.231, 2.684, 23.19], [5.046, 4.424, 19.909], [10.064, 4.433, 22.092], [3.892, 6.955, 15.43], [7.473, 6.186, 23.177], [2.232, 9.685, 23.19], [8.949, 9.684, 21.793], [10.338, 7.909, 19.983], [4.978, 0.833, 19.842], [6.224, 2.684, 21.587], [1.192, 2.713, 19.518], [4.577, 9.535, 17.914], [7.678, 2.658, 17.62], [7.472, 2.682, 23.176], [3.38, 7.935, 23.606], [4.811, 4.438, 22.071], [3.796, 4.452, 18.236], [6.32, 6.326, 19.493], [0.977, 2.679, 21.608], [3.695, 2.686, 21.791], [8.936, 1.06, 18.251], [3.808, 0.982, 18.131], [2.462, 5.935, 17.808], [4.81, 7.939, 22.068], [4.812, 0.938, 22.07], [2.205, 0.396, 16.492], [0.936, 7.937, 23.567], [8.619, 4.432, 23.608], [0.722, 6.632, 14.066], [10.065, 7.936, 22.092], [7.509, 4.656, 19.299], [10.259, 0.976, 19.965], [7.551, 1.027, 19.712], [0.936, 0.937, 23.567], [8.622, 0.932, 23.609], [2.511, 1.481, 14.225], [8.95, 6.185, 21.798], [3.379, 4.437, 23.605], [2.246, 0.772, 19.369], [1.546, 2.267, 11.937], [9.198, 4.344, 18.338], [0.966, 0.554, 12.999], [5.971, 2.675, 16.102], [0.46, 9.614, 16.206], [4.937, 8.064, 12.6], [1.757, 5.837, 12.234], [7.464, 1.95, 14.67], [8.976, 5.479, 14.466], [2.35, 4.385, 19.73], [9.306, 8.262, 16.026], [2.263, 8.128, 19.102], [7.445, 7.882, 18.852], [9.292, 7.81, 18.164], [4.994, 6.277, 18.003], [7.385, 10.25, 17.558], [5.206, 3.208, 14.087], [6.162, 1.992, 12.837], [0.679, 4.126, 15.388], [1.001, 2.526, 16.396], [8.561, 10.078, 14.218], [2.354, 7.848, 14.473], [9.724, 8.151, 14.058], [3.284, 3.054, 13.38], [7.602, 9.262, 15.884], [1.915, 8.286, 16.361], [9.973, 1.849, 13.64]]}, "run_times": ["melt and quench of 2 cells with the learned potential PET-MAD, 64 runs (171 atoms): 2,186 to 6,576 s each on 4 vCPUs (AMD EPYC, Intel Xeon).", "r²SCAN relaxation, 127 runs (171 atoms): 106 to 808 s each on 16 vCPUs (AMD EPYC, Intel Xeon).", "HSE06 single point, 4 runs (171 atoms): 643 to 748 s each on 16 vCPUs (AMD EPYC)."]}